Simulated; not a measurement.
{"formula": "MnWO4", "space_group": "P2/c", "property": "the elastic constants, and the bulk, shear and Young's moduli", "method": {"name": "small strains, starting from the crystal as relaxed in BEEF-vdW", "program": "VASP 6.6.1", "run_in": "BEEF-vdW", "as_run": ["VASP strained the relaxed crystal, in BEEF-vdW."], "in_general": "The cell is strained slightly along each independent direction, its atoms are relaxed, and the elastic constants are read from the stresses, in the ground state's own method and magnetic order. The moduli are Hill's means for a dense polycrystal at 0 K. They say how a perfect crystal gives at first, and nothing of when it yields or breaks. Our DFT code, VASP or ABINIT gives the forces and stresses, and our own scripts fit the constants to them. Outside our DFT code they also relax the atoms, and they correct VASP's stress for its cutoff."}, "notes": ["VASP strained the relaxed crystal, in BEEF-vdW."], "structure": {"cell": {"a": 4.842, "b": 5.871, "c": 5.038, "beta": 90.94}, "sites": [["Mn", "2e", 0, 0.1819, 0.25], ["W", "2f", 0.5, 0.679, 0.25], ["O", "4g", 0.2481, 0.1294, 0.6029], ["O", "4g", 0.2884, 0.3949, 0.0585]], "relaxed_in": "BEEF-vdW", "starting_structure": "a measured one from the Crystallography Open Database"}, "values": {"bulk_modulus_in_GPa": 114, "shear_modulus_in_GPa": 43, "Young's_modulus_in_GPa": 115}, "notes_on_the_results": {"notes": ["Elastic constants in GPa (atoms relaxed under strains of about 1%, x along a and y in the plane of a and b): C₁₁ = 178, C₁₂ = 70.9, C₁₃ = 88.6, C₂₂ = 151, C₂₃ = 83.2, C₃₃ = 239, C₄₄ = 51.4, C₅₅ = 60.8, C₆₆ = 20.9, C₁₅ = 7.8, C₂₅ = −1.3, C₃₅ = 10.5, C₄₆ = −10.6.", "A polycrystal, by Hill's mean: bulk modulus 114 GPa, shear modulus 43.3 GPa, Young's modulus 115 GPa, Poisson's ratio 0.33."]}, "run_times": {"this_calculation": ["The learned potential PET-OMat, finite-difference Hessian to precondition DFT's relaxation, 9 runs (48 atoms): 10 to 18 s each on 4 vCPUs (AMD EPYC), summing to 2.2 min.", "VASP, BEEF-vdW relaxation in a fixed cell for the elastic constants, 9 runs (48 atoms, 36 k-points, spin-polarised): from 32 min (2 steps) to 2.8 h (4 steps) on 32 vCPUs, summing to 14 h.", "Together these used 435 vCPU-hours."]}}